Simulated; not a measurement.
{"formula": "Cu3Ti2Nb2O12", "space_group": "C2/m", "property": "effective masses", "method": {"name": "r²SCAN without spin–orbit coupling or phonons, as the bare bands' conductivity masses, averaged over each edge's carriers at 300 K", "program": "The DFT code and BoltzTraP2 26.3.1", "known_error": "We have no test on magnets, whose masses depend strongly on the functional."}, "notes": ["A carrier's mass is the harmonic mean over directions.", "The distance to the next band is the least at one k-point, among the states within 0.1 eV of the edge.", "The moments are held in their order, which a real crystal may have lost at 300 K. Another order, even of nearly the same energy, can halve or double a heavy mass.", "The remaining notes are on the crystal's structure and ground state.", "r²SCAN can choose the wrong magnetic order, or give one to a crystal that really has none."], "caution": "Some of these results are doubtful; see the notes after them.", "structure": {"cell": {"a": 10.455, "b": 7.441, "c": 7.432, "beta": 134.66}, "sites": [["Cu", "2a", 0, 0, 0], ["Cu", "2b", 0, 0.5, 0], ["Cu", "2c", 0, 0, 0.5], ["Ti", "4e", 0.25, 0.25, 0], ["Nb", "4f", 0.25, 0.25, 0.5], ["O", "4i", 0.3158, 0, 0.0038], ["O", "4i", 0.3207, 0, 0.6322], ["O", "8j", 0.0005, 0.1882, 0.6823], ["O", "8j", 0.1883, 0.1819, 0.1878]], "relaxed_in": "r²SCAN", "starting_structure": "a calculated one from the Materials Project"}, "values": {"electron_mass_mₑ": 1.6, "electron_masses_by_direction_mₑ": {"at 8° from the normal to the bc plane": 1.3, "along b": 1.7, "at 8° from c": 2.0}, "electron_density_of_states_mass_mₑ": 2.8, "effective_density_of_conduction_states_at_300_K_per_cm3": 1.2e+20, "distance_to_the_next_conduction_band_of_its_spin_eV": 0.12, "hole_mass_mₑ": 2.7, "hole_masses_by_direction_mₑ": {"at 2° from c": 1.5, "at 2° from the normal to the bc plane": 3.2, "along b": 8.0}, "hole_density_of_states_mass_mₑ": 3.5, "effective_density_of_valence_states_at_300_K_per_cm3": 1.6e+20, "distance_to_the_next_valence_band_of_its_spin_eV": 0.0}, "ground_state": {"method": "r²SCAN", "program": "dft", "energy_above_hull_meV_per_atom": 31, "magnetic_order": "antiferromagnetic"}, "notes_on_the_results": {"notes": ["The gap of these bands, 1.09 eV, is well under HSE06's, 3.01, but HSE06 can overstate the gaps of such compounds, so either may be the nearer.", "The magnetic cell is twice as large as the crystal's primitive cell. That folds the bands, so the next band can be the same one, brought from another wavevector.", "The remaining notes are on the crystal's structure and ground state.", "Without a U, the gap in r²SCAN of a compound with moments on an open d shell can be several times too narrow."]}, "run_times": {"this_property": ["r²SCAN single point with band energies, 8 runs (38 atoms, 96 k-points, spin-polarised): from 58 s (bands at 46 k-points) to 2.8 min (bands at 264 k-points) on 16 vCPUs (AMD EPYC), summing to 15 min.", "BoltzTraP2, band interpolation and Boltzmann transport (38 atoms, 18 bands, 557 irreducible k-points): 6 s on 4 vCPUs (AMD EPYC).", "Together these used 3.9 vCPU-hours."]}}